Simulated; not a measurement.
{"formula": "ZrMn6Sn6", "space_group": "P6/mmm", "property": "relaxed structure and formation energy", "method": {"name": "r²SCAN", "program": "dft", "known_error": "On magnetic metals in our tests, it missed measured formation enthalpies by 0.08 eV per atom and volumes by 2% on average. Its competing phases and elements may have used one too. Put on one zero, their energies agreed within 0.13 meV per atom in nine of ten, but about one magnetic run in fifty ended in another state."}, "notes": ["A learned potential took the relaxation's first steps, and DFT finished it. No distortion of lower symmetry was looked for, except any that an order of spins or orbitals brings, so the crystal may be unstable against one.", "The values with spin–orbit coupling rest on a further run, with no atom moved and the spins started along c. All the others leave it out.", "The hull is built from a list of measured and predicted phases of these elements, in the same method. Most of those were relaxed by a learned potential and then loosely by DFT, which in a few left the potential's cell as it was.", "In our tests the cohesive energies of 22 transition metals missed by 0.4 eV per atom on average, and a compound carries its elements' errors in proportion.", "The states at the Fermi level are averaged over about 0.1 eV.", "A label such as Sn1 counts that element's sites, in the structure's order.", "Our list of phases has no other structure of this formula, so none was compared.", "r²SCAN puts grey tin, the reference for Sn, about 0.1 eV per atom too far below white tin, the metal (against the real difference in Mehl et al., arXiv:2010.07168). So a metal's formation energy can be about 0.1 eV too high for each Sn atom, as our fit to measured intermetallics also finds, with a wide scatter. That changes its energy above the hull only where elemental Sn is a competing phase.", "r²SCAN can give a metal moments that are too large, or that the real one lacks, and can choose the wrong order.", "r²SCAN's large moments on Mn made several metals' volumes over 5% too large in our tests."], "values": {"formation_energy_eV_per_atom": -0.141, "energy_above_hull_meV_per_atom": 7, "cohesive_energy_eV_per_atom": 3.57, "band_gap_eV": 0.0, "states_at_fermi_level_per_eV_per_atom": 0.75, "unenhanced_sommerfeld_coefficient_mJ_per_K2_per_mol_of_atoms": 1.76, "density_g_per_cm3": 7.69, "volume_Å3_per_atom": 18.83, "magnetic_order": "antiferromagnetic", "kind_of_order_is_decided_in_this_method": true, "net_moment_μB_per_formula_unit": 0.0, "formation_energy_with_spin_orbit_eV_per_atom": -0.14, "band_gap_with_spin_orbit_eV": 0.0, "states_at_fermi_level_with_spin_orbit_per_eV_per_atom": 0.75, "dimensions_of_bonding": 3, "is_polar": false, "nearest_neighbours_Å": {"Mn–Sn": 2.76, "Zr–Sn": 3.0}, "neighbours": {"Zr": "8 Sn (2 at 3.00 and 6 at 3.21 Å)", "Mn": "6 Sn (2 at 2.76, 2 at 2.83 and 2 at 2.88 Å) and 4 Mn at 2.78 Å", "Sn1": "6 Mn at 2.76 Å, 3 Zr at 3.21 Å and 3 Sn at 3.21 Å", "Sn2": "6 Mn at 2.83 Å and 9 Sn (3 at 3.21 and 6 at 3.57 Å)", "Sn3": "6 Mn at 2.88 Å, 1 Zr at 3.00 Å and 7 Sn (1 at 3.13 and 6 at 3.57 Å)"}, "shortest_distances_of_other_pairs_Å": {"Zr–Mn": 3.57}, "lowest_mixture_of_other_formulas": [{"formula": "Mn3Sn2", "space_group": "Pnma", "share_of_atoms": 0.769, "formation_energy_eV_per_atom": -0.062, "structure_is_from": "the Materials Project"}, {"formula": "ZrSn2", "space_group": "Fddd", "share_of_atoms": 0.231, "formation_energy_eV_per_atom": -0.434, "structure_is_from": "the Materials Project"}], "energy_above_that_mixture_meV_per_atom": 7}, "structure": {"cell": {"a": 5.562, "c": 9.138}, "sites": [["Zr", "1a", 0, 0, 0], ["Mn", "6i", 0.5, 0, 0.2453], ["Sn", "2c", "1/3", "2/3", 0], ["Sn", "2d", "1/3", "2/3", 0.5], ["Sn", "2e", 0, 0, 0.3286]], "relaxed_in": "r²SCAN", "before_relaxation": {"source": "a calculated one from the Materials Project", "space_group": "P6/mmm", "cell": {"a": 5.593, "c": 9.134}, "sites": [["Zr", "1a", 0, 0, 0], ["Mn", "6i", 0.5, 0, 0.2463], ["Sn", "2c", "1/3", "2/3", 0], ["Sn", "2d", "1/3", "2/3", 0.5], ["Sn", "2e", 0, 0, 0.3292]]}}, "measured": ["The measured ordered moment of its Mn atoms is 2.11 μB, at 2 K, by neutron diffraction (Mazet et al., Journal of Alloys and Compounds, 1999). The order that was measured isn't listed here, so this moment says nothing for or against the calculated order.", "An ordered moment that is measured by neutrons includes the orbital part, and in an antiferromagnet is lowered by zero-point fluctuations of the spins, while a calculated one is the spin within a sphere."], "notes_on_the_results": {"notes": ["The formation energy is relative to ω-Zr (lower in r²SCAN than its usual form), antiferromagnetic δ-Mn (lower in r²SCAN than its usual form) and grey Sn.", "The relaxed crystal is itself among the listed phases, one from the Materials Project, and the Materials Project or the COD lists a sample in its space group."]}, "run_times": {"relaxation_and_ground_state": ["r²SCAN single point (13 atoms, 75 k-points, spin-polarised): 24 s on 4 vCPUs (AMD EPYC).", "r²SCAN relaxation, 4 runs (spin-polarised): from 18 s (13 atoms, 245 k-points, 7 steps) to 71 s (26 atoms, 98 k-points, 6 steps) on 16 vCPUs, summing to 2.4 min.", "r²SCAN single point, 4 runs (13 atoms, spin-polarised, light settings): from 16 s to 38 s (both of those: 245 k-points) on 4 vCPUs, summing to 2.1 min.", "r²SCAN single point, 14 runs (spin-polarised): from 10 s (13 atoms, 245 k-points, light settings) to 40 s (26 atoms, 144 k-points, light settings) on 16 vCPUs, summing to 5.3 min.", "r²SCAN single point with band energies (26 atoms, 243 k-points, bands at 57 k-points, spin-polarised): 57 s on 16 vCPUs (AMD EPYC).", "r²SCAN single point with density of states (26 atoms, 54 k-points, 432-point k-mesh for the density of states, spin-polarised): 31 s on 16 vCPUs (AMD EPYC).", "r²SCAN+SOC single point with density of states (26 atoms, 54 k-points, 432-point k-mesh for the density of states): 13 min on 16 vCPUs (AMD EPYC).", "Together these used 6.0 vCPU-hours."]}}